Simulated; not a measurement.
{"formula": "Sr3Al", "space_group": "Pnma", "property": "relaxed structure and formation energy", "method": {"name": "r²SCAN", "program": "dft", "known_error": "On alloys and other crystals with few anions or none in our tests, it missed measured formation enthalpies by 0.05 eV per atom and volumes by 1.5% on average. Its competing phases and elements may have used any of our builds. Put on one zero, their energies agreed within 0.13 meV per atom in nine of ten, but about one magnetic run in fifty ended in another state."}, "notes": ["A learned potential took the relaxation's first steps, and DFT finished it. No distortion of lower symmetry was looked for, except any that an order of spins or orbitals brings, so the crystal may be unstable against one.", "The hull is built from a list of measured and predicted phases of these elements, in the same method. Most of those were relaxed by a learned potential and then loosely by DFT, which in a few left the potential's cell as it was.", "The states at the Fermi level are averaged over about 0.1 eV.", "A label such as Sr1 counts that element's sites, in the structure's order.", "The formation energy is relative to fcc Sr (ferromagnetic in r²SCAN, unlike the real metal; the moments lower that metal by about 8 meV per Sr atom) and fcc Al.", "Our list of phases has no other structure of this formula, so none was compared."], "caution": "Some of these results are doubtful; see the notes after them.", "values": {"formation_energy_eV_per_atom": -0.088, "energy_above_hull_meV_per_atom": 43, "cohesive_energy_eV_per_atom": 2.33, "band_gap_eV": 0.0, "states_at_fermi_level_per_eV_per_atom": 0.33, "unenhanced_sommerfeld_coefficient_mJ_per_K2_per_mol_of_atoms": 0.79, "density_g_per_cm3": 2.75, "volume_Å3_per_atom": 43.72, "magnetic_order": "ferromagnetic", "kind_of_order_is_decided_in_this_method": false, "net_moment_μB_per_formula_unit": 0.97, "dimensions_of_bonding": 3, "is_polar": false, "nearest_neighbours_Å": {"Sr–Al": 3.38}, "neighbours": {"Sr1": "2 Al at 3.38 and 3.46 Å (136° apart) and 10 Sr at 4.08 to 4.44 Å [1 more Al at 4.24 Å]", "Sr2": "3 Al (1 at 3.45, 1 at 3.50 and 1 at 3.61 Å) and 9 Sr at 3.97 to 4.44 Å", "Al": "8 Sr at 3.38 to 3.61 Å"}, "lowest_mixture_of_other_formulas": [{"formula": "Sr8Al7", "space_group": "P2_13", "share_of_atoms": 0.536, "formation_energy_eV_per_atom": -0.244, "structure_is_from": "the Materials Project"}, {"formula": "Sr", "share_of_atoms": 0.464}], "energy_above_that_mixture_meV_per_atom": 43}, "structure": {"cell": {"a": 9.314, "b": 10.58, "c": 7.099}, "sites": [["Sr", "4c", 0.0339, 0.25, 0.1123], ["Sr", "8d", 0.1693, 0.0624, 0.643], ["Al", "4c", 0.3743, 0.25, 0.9474]], "relaxed_in": "r²SCAN", "before_relaxation": {"source": "a calculated one from the Alexandria database", "space_group": "Pnma", "cell": {"a": 9.142, "b": 10.628, "c": 7.153}, "sites": [["Sr", "4c", 0.0334, 0.25, 0.1152], ["Sr", "8d", 0.1711, 0.0616, 0.648], ["Al", "4c", 0.3789, 0.25, 0.9472]]}}, "notes_on_the_results": {"notes": ["The magnetic order is undecided, since a rougher run with opposed spins, which are slight within the atomic spheres, ended near or below parallel spins and wasn't followed up. DFT often gives a metal weak moments that the real one lacks, so this one's may not be real."]}, "run_times": {"relaxation_and_ground_state": ["The learned potential PET-MAD, first guess at the structure, which DFT may not use (16 atoms): 14 s on 4 vCPUs (AMD EPYC).", "r²SCAN single point, 2 runs (16 atoms): 15 s (72 k-points, light settings) and 49 s (16 k-points, spin-polarised) on 4 vCPUs (Intel Xeon).", "r²SCAN single point, 8 runs (16 atoms, 72 k-points, spin-polarised, light settings): 19 s to 2.8 min each on 16 vCPUs (Intel Xeon), summing to 10 min.", "r²SCAN relaxation, 4 runs (16 atoms): from 20 s (144 k-points, 3 steps) to 1.9 min (60 k-points, spin-polarised, 7 steps) on 16 vCPUs (Intel Xeon), summing to 3.7 min.", "r²SCAN single point with band energies (16 atoms, 144 k-points, bands at 89 k-points, spin-polarised): 61 s on 16 vCPUs (Intel Xeon).", "Together these used 4.0 vCPU-hours."]}}